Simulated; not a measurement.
{"formula": "LuBiSe3", "space_group": "R3m", "property": "refractive index and optical absorption", "method": {"name": "r²SCAN with spin–orbit coupling, by independent particles, with the shift that would give HSE06's gap without the coupling, and without excitons, local fields or phonons", "program": "dft", "known_error": "In our tests it missed 15 measured gaps of compounds of Tl, Pb or Bi by 0.4 eV on average, mostly too low, and eight refractive indices were 4% too high."}, "notes": ["Each transition is smeared by 0.1 eV, which limits how well an onset is placed.", "Local fields would lower the index and the absorption most for light polarised perpendicular to its layers. In our tests on four layered semiconductors, that index less the one within the layers was 0.2 to 0.6 too high, so a large birefringence may be half the real one, and a small one many times too small or of the wrong sign.", "The remaining notes are on the crystal's structure and ground state.", "The ground state's two gaps alone don't show whether spin–orbit coupling has inverted the bands.", "Without spin–orbit coupling, the gap in r²SCAN+rVV10 of a compound of Pb, Bi or Po can be far wider than the real one, as it is in PbTe and Bi₂Te₃.", "With spin–orbit coupling a gap in r²SCAN+rVV10 is usually too narrow, unless the bands are inverted, so it needn't be nearer the real one than the gap without."], "caution": "Some of these results are doubtful; see the notes after them.", "structure": {"cell": {"a": 4.065, "c": 29.01}, "sites": [["Lu", "3a", 0, 0, 0], ["Bi", "3a", 0, 0, 0.2016], ["Se", "3a", 0, 0, 0.3805], ["Se", "3a", 0, 0, 0.6066], ["Se", "3a", 0, 0, 0.8146]], "relaxed_in": "r²SCAN+rVV10", "starting_structure": "a guess, made by putting other elements into a structure that a learned potential had relaxed, and scaling its cell"}, "values": {"refractive_index_at_long_wavelengths": 3.49, "electronic_permittivity": 12.2, "refractive_index_at_589_nm": 3.77, "refractive_index_at_589_nm_by_polarisation": {"across c": 3.75, "along c": 3.81}, "birefringence_at_long_wavelengths": 0.279, "birefringence_at_589_nm": 0.058, "abbe_number": null, "onset_of_direct_absorption_at_1_per_μm_eV": 0.74, "onset_above_band_gap_eV": 0.03, "onset_of_direct_absorption_at_10_per_μm_eV": 1.67, "direct_absorption_at_589_nm_per_μm": 15, "efficiency_of_an_ideal_solar_cell_0.5_μm_thick_by_direct_absorption_percent": 22.8}, "ground_state": {"method": "r²SCAN+rVV10", "program": "dft", "energy_above_hull_meV_per_atom": 37, "magnetic_order": "none"}, "notes_on_the_results": {"notes": ["Every transition is moved up by 0.18 eV, which without the coupling would make the least direct gap 1.55 eV, as in HSE06. The coupling narrows r²SCAN's least direct gap by 0.84 eV, to 0.53 eV, which the shift makes 0.71 eV. It narrows r²SCAN's band gap by 0.84 eV, and the same change turns the 1.55 eV in HSE06 into 0.71 eV.", "Some polarisation reaches 1 per μm at 0.72 eV, and at 0.90 eV all of them do, a spread of 0.18 eV. By axis, it is first reached at 0.72 eV across c and 0.90 eV along c.", "Up to 8 eV, the mean ε₂, smoothed by 0.1 eV, has a peak of 16 at 3.9 eV.", "Light of 589 nm lies above the direct gap, so the index there is the real part of a complex one, which we haven't tested and which can change fast with the wavelength. The mean index rises by 0.0150 from 656 to 486 nm, for an Abbe number of 184.4, which doesn't count, since the crystal absorbs at or near those wavelengths.", "Sunlight (AM1.5G) offers 60.1 mA/cm² above the band gap of 0.71 eV, of which a film 500 nm thick on a mirror, with no reflection at its front, absorbs 57.2. With only the radiative loss of a perfect absorber with that gap, a film's efficiency would be 22.8%.", "Without the coupling, by the same functional and shift, absorption would reach 1 per μm at 1.70 eV, which is 0.15 eV above its band gap of 1.55 eV; the spread between polarisations would be 0.14 eV; at 589 nm the absorption would be 5.5 per μm and the index 3.95; a film's efficiency would be 26.7%."]}, "run_times": {"this_property": ["r²SCAN single point, 2 runs (5 atoms): 9 s (100 k-points) and 15 s (338 k-points) on 4 vCPUs (Intel Xeon).", "r²SCAN single point with band energies, 2 runs (5 atoms, 100 k-points): 11 s (bands at 22 k-points) and 15 s (bands at 59 k-points) on 4 vCPUs (Intel Xeon).", "HSE06 single point with band energies (5 atoms, 121 k-points, bands at 2 k-points): 29 s on 16 vCPUs (Intel Xeon).", "r²SCAN+SOC single point with band energies (5 atoms, 100 k-points, with a search for the band edges over many further k-points): 7 s on 16 vCPUs (AMD EPYC).", "r²SCAN+SOC single point with independent-particle optics (5 atoms, 256 k-points, 16,384-point k-mesh for the optics, 150 bands): 13 min on 16 vCPUs (Intel Xeon).", "r²SCAN single point with independent-particle optics (5 atoms, 256 k-points, 16,384-point k-mesh for the optics, 75 bands): 1.8 min on 16 vCPUs (Intel Xeon).", "r²SCAN single point with independent-particle optics (5 atoms, 121 k-points, 75 bands, k·p interpolation between the k-points): 30 s on 4 vCPUs (Intel Xeon).", "Together these used 4.2 vCPU-hours."]}}